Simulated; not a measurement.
{"formula": "CsAlP2Se7", "space_group": "C2", "property": "electric field gradients and quadrupole couplings", "method": {"name": "r²SCAN+rVV10", "program": "dft", "known_error": "In our tests on 74 crystals, 83 quadrupole couplings of various elements lay typically 10% from the measured ones, and within 25% four times in five, though small ones can be far off."}, "notes": ["The gradients are for atoms at rest. Vzz is the tensor's principal value of largest size. A coupling is the size of eQVzz/h, for the isotope's tabulated quadrupole moment Q (Stone, IAEA, INDC(NDS)-0833, 2021). A site's number counts its element's sites in the structure's order.", "The remaining notes are on the crystal's structure and ground state.", "The gap in r²SCAN+rVV10 is typically 20 to 30% too narrow, by our tests."], "structure": {"cell": {"a": 9.105, "b": 10.095, "c": 6.937, "beta": 97.73}, "sites": [["Cs", "2a", 0, 0, 0], ["Al", "2b", 0, 0.5824, 0.5], ["P", "4c", 0.2008, 0.2327, 0.575], ["Se", "2b", 0, 0.0947, 0.5], ["Se", "4c", 0.141, 0.4101, 0.726], ["Se", "4c", 0.156, 0.6063, 0.2229], ["Se", "4c", 0.1806, 0.7544, 0.6771]], "relaxed_in": "r²SCAN+rVV10", "starting_structure": "a calculated one from the Open Quantum Materials Database"}, "values": {"sites": {"Cs": {"Vzz_1e21_V_per_m2": 6.85, "asymmetry": 0.62, "isotope": "133Cs", "quadrupole_coupling_size_MHz": 0.568, "highest_NQR_line_MHz": 0.117}, "Al": {"Vzz_1e21_V_per_m2": -0.59, "asymmetry": 0.26, "Vzz_axis": "along c", "isotope": "27Al", "quadrupole_coupling_size_MHz": 2.09, "highest_NQR_line_MHz": 0.62}, "P": {"Vzz_1e21_V_per_m2": 2.52, "asymmetry": 0.13}, "Se1": {"Vzz_1e21_V_per_m2": -49.4, "asymmetry": 0.45}, "Se2": {"Vzz_1e21_V_per_m2": 46.7, "asymmetry": 0.38}, "Se3": {"Vzz_1e21_V_per_m2": 45.3, "asymmetry": 0.36}, "Se4": {"Vzz_1e21_V_per_m2": 47.1, "asymmetry": 0.37}}}, "ground_state": {"method": "r²SCAN+rVV10", "program": "dft", "energy_above_hull_meV_per_atom": 0, "magnetic_order": "none"}, "notes_on_the_results": {"notes": ["By Löwdin's projections, Al's p orbital along the axis of Vzz holds 0.60 electrons, and the two across it 0.58 each on average. These counts move charge from anions to cations, so they compare only between sites with like neighbours, and to about 0.03 electron. In our tests an imbalance of under 0.2 electron followed the gradient poorly."]}, "run_times": {"this_property": ["r²SCAN+rVV10 single point with electric field gradients (11 atoms, 128 k-points): 7 s on 16 vCPUs (AMD EPYC).", "r²SCAN+rVV10 single point (11 atoms, 128 k-points): 12 s on 16 vCPUs (AMD EPYC).", "Together these used 5.1 vCPU-minutes."]}}